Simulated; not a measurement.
{"formula": "Co2NiPtAl4", "space_group": "R-3m", "property": "magnetic moments under pressure", "method": {"name": "r²SCAN, from cells of slightly less and more volume with the shape and atoms relaxed, at 0 K", "program": "dft", "known_error": "In our tests of r²SCAN on three strongly magnetic metals, the net moment's fall with pressure was within 12% of the measured one in two of them, but three times too small in YFe₂, and in 29 crystals whose d ln m/d ln V was 1 or more, another meta-GGA found no magnetic order in half, and typically differed by a factor of two in the rest."}, "notes": ["The values leave out spin–orbit coupling.", "The remaining notes are on the crystal's structure and ground state.", "r²SCAN puts the magnetic metals Cr, Fe and Co too low in energy beside many of their compounds, so one that has been made can seem unstable, most of all where that element is among its competing phases.", "r²SCAN can give a metal moments that are too large, or that the real one lacks, and can choose the wrong order."], "values": {"log_moment_slope_with_log_volume": 1.13, "hydrostatic_bulk_modulus_GPa": 176}, "structure": {"cell": {"a": 4.124, "c": 20.251}, "sites": [["Co", "6c", 0, 0, 0.2508], ["Ni", "3a", 0, 0, 0], ["Pt", "3b", 0, 0, 0.5], ["Al", "6c", 0, 0, 0.1212], ["Al", "6c", 0, 0, 0.3721]], "relaxed_in": "r²SCAN", "starting_structure": "a calculated one from the Alexandria database"}, "ground_state": {"method": "r²SCAN", "program": "dft", "energy_above_hull_meV_per_atom": 7, "magnetic_order": "ferromagnetic"}, "notes_on_the_results": {"notes": ["With 2% less and more volume (steps of 0.02 in ln V), and the shape and atoms relaxed, in the same magnetic order, the pressure changes by +3.67 and −3.36 GPa, which is a bulk modulus of 176 GPa. Each 1% of volume changes a by 0.33% and c by 0.34%.", "The integral of the spin density's size, which is 0.42 μB per atom, changes by −2.26% when squeezed and by +2.24% when stretched, so d ln m/d ln V is 1.13. The net moment changes by −0.039 and +0.040 μB per formula unit."]}, "run_times": {"this_property": ["r²SCAN relaxation in a fixed cell, 5 runs (8 atoms, 864 k-points, spin-polarised): from 12 s (1 step) to 35 s (3 steps) on 16 vCPUs, summing to 94 s."]}}